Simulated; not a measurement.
{"formula": "Rb6AuBr2Cl3", "space_group": "C2/m", "property": "electric field gradients and quadrupole couplings", "method": {"name": "r²SCAN+rVV10", "program": "dft", "known_error": "These runs use's own PAW data, which differ from the ground state's."}, "notes": ["The gradients are for atoms at rest. Vzz is the tensor's principal value of largest size. A coupling is the size of eQVzz/h, for the isotope's tabulated quadrupole moment Q (Stone, IAEA, INDC(NDS)-0833, 2021). A site's number counts its element's sites in the structure's order.", "Spin–orbit coupling is left out, which can move the gradients at and beside Au. In our tests it moved some heavy elements' by next to nothing, and Bi's in Bi₂Se₃ by over half.", "The remaining notes are on the crystal's structure and ground state.", "In our tests on compounds of Rh, Ir, Pd, Pt or Au with oxygen or a halogen, the gap in r²SCAN+rVV10 was typically 30 to 50% narrower than HSE06's, which may itself be too wide."], "structure": {"cell": {"a": 20.662, "b": 4.72, "c": 9.5, "beta": 103.52}, "sites": [["Rb", "4i", 0.1641, 0, 0.5895], ["Rb", "4i", 0.1697, 0, 0.0761], ["Rb", "4i", 0.4971, 0, 0.2585], ["Au", "2a", 0, 0, 0], ["Br", "4i", 0.3336, 0, 0.6675], ["Cl", "2c", 0, 0, 0.5], ["Cl", "4i", 0.3333, 0, 0.1674]], "relaxed_in": "r²SCAN+rVV10", "starting_structure": "a calculated one from the Alexandria database"}, "values": {"sites": {"Rb1": {"Vzz_1e21_V_per_m2": -0.095, "asymmetry": 0.31, "isotope": "87Rb", "quadrupole_coupling_size_MHz": 0.307, "highest_NQR_line_MHz": 0.156}, "Rb2": {"Vzz_1e21_V_per_m2": 0.67, "asymmetry": 0.11, "isotope": "87Rb", "quadrupole_coupling_size_MHz": 2.17, "highest_NQR_line_MHz": 1.09}, "Rb3": {"Vzz_1e21_V_per_m2": -0.66, "asymmetry": 0.03, "isotope": "87Rb", "quadrupole_coupling_size_MHz": 2.14, "highest_NQR_line_MHz": 1.07}, "Au": {"Vzz_1e21_V_per_m2": 1.6, "asymmetry": 0.23, "Vzz_axis": "at 55° to its shortest bond (to Rb)", "isotope": "197Au", "quadrupole_coupling_size_MHz": 21.1, "highest_NQR_line_MHz": 10.6}, "Br": {"Vzz_1e21_V_per_m2": 0.98, "asymmetry": 0.21, "isotope": "79Br", "quadrupole_coupling_size_MHz": 7.3, "highest_NQR_line_MHz": 3.68}, "Cl1": {"Vzz_1e21_V_per_m2": -0.34, "asymmetry": 0.01, "isotope": "35Cl", "quadrupole_coupling_size_MHz": 0.674, "highest_NQR_line_MHz": 0.337}, "Cl2": {"Vzz_1e21_V_per_m2": -0.35, "asymmetry": 0.15, "isotope": "35Cl", "quadrupole_coupling_size_MHz": 0.685, "highest_NQR_line_MHz": 0.344}}}, "ground_state": {"method": "r²SCAN+rVV10", "program": "dft", "energy_above_hull_meV_per_atom": 27, "magnetic_order": "none"}, "notes_on_the_results": {"notes": ["By Löwdin's projections in the DFT code, Au's d orbitals hold 9.96 electrons, and dxy + dx²−y² − (dxz + dyz)/2 − dz² is 0.00, with z along the axis of Vzz. These counts move charge from anions to cations, so they compare only between sites with like neighbours, and to about 0.03 electron. A positive imbalance makes Vzz more positive, but uneven p orbitals, which aren't counted, often outweigh it.", "The gradient at Au is less sure than the known error says. Those of linear gold(I) were 11 to 38% too small, and those of square-planar gold(III) up to 1.9 mm/s off, most of all where the measured one is near zero."]}, "run_times": {"this_property": ["r²SCAN+rVV10 single point with electric field gradients (12 atoms, 96 k-points): 29 s on 4 vCPUs (Intel Xeon).", "r²SCAN+rVV10 single point (12 atoms, 96 k-points): 20 s on 16 vCPUs (Intel Xeon).", "Together these used 7.3 vCPU-minutes."]}}